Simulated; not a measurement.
{"formula": "Fr2S2", "space_group": "Immm", "property": "spin–orbit splittings at the band edges", "method": {"name": "r²SCAN with spin–orbit coupling", "program": "dft", "known_error": "In our tests on 11 semiconductors with no atom heavier than tellurium, r²SCAN's split-off energies were typically 5% under the measured ones (in Carrier and Wei, arXiv:cond-mat/0403409), while its gaps are usually too narrow, and its spin splittings have had only one test against measurement (Sakano et al., arXiv:1205.3005)."}, "notes": ["The bands, and so the gap, were made self-consistent with spin–orbit coupling, with no atom moved.", "The crystal has an inversion, which with time reversal keeps every level twofold, so no band's spins are split.", "Coordinates of k are in the reciprocal axes of the conventional cell.", "The remaining notes are on the crystal's structure and ground state.", "Nearly all the compounds of Fr from which the hull is built are copies of like elements' compounds, so a missing competing phase is likelier than usual.", "The gap in r²SCAN+rVV10 is typically 20 to 30% too narrow, by our tests."], "caution": "The crystal's structure or ground state is in some doubt; see the notes after the results.", "values": {"r²SCAN_gap_without_the_coupling_eV": 1.71, "r²SCAN_gap_with_the_coupling_eV": 1.71, "valence_top_at": "Γ", "conduction_bottom_at": "near k = (0, 0.36, 0)", "valence_spin_splitting_meV": 0, "valence_spin_splitting_coefficient_α_eV_Å": 0, "conduction_spin_splitting_meV": 0, "conduction_spin_splitting_coefficient_α_eV_Å": 0}, "structure": {"cell": {"a": 5.124, "b": 7.603, "c": 8.94}, "sites": [["Fr", "4i", 0, 0, 0.2556], ["S", "4g", 0, 0.361, 0]], "relaxed_in": "r²SCAN+rVV10", "starting_structure": "a guess, made by putting other elements into another crystal's structure, with its cell estimated from like compounds, by learned potentials and a fit to DFT's volumes"}, "ground_state": {"method": "r²SCAN+rVV10", "program": "dft", "energy_above_hull_meV_per_atom": 9, "magnetic_order": "none"}, "notes_on_the_results": {"notes": ["Without the coupling, neither edge is a threefold level that lies clear of the other bands, so no split-off energy is given.", "The remaining notes are on the crystal's structure and ground state.", "The crystal lies 9 meV per atom above another structure of this formula, one built by analogy with a form of NaS, in space group P6_3/mmc."]}, "run_times": {"this_property": ["r²SCAN single point, 2 runs (4 atoms): 3 s (72 k-points) and 7 s (256 k-points) on 4 vCPUs (AMD EPYC).", "r²SCAN single point with band energies, 3 runs (4 atoms, 72 k-points): from 4 s (bands at 7 k-points) to 6 s (bands at 71 k-points) on 4 vCPUs (AMD EPYC), summing to 15 s.", "r²SCAN+SOC single point with band energies (4 atoms, 72 k-points, with a search for the band edges over many further k-points): 25 s on 16 vCPUs (AMD EPYC).", "Together these used 8.3 vCPU-minutes."]}}